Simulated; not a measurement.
{"formula": "HfRhAu2", "space_group": "P4/nmm", "property": "plasma frequency and Fermi velocity", "method": {"name": "r²SCAN", "program": "The DFT code and BoltzTraP2 26.3.1", "known_error": "In our tests on 28 metals, its plasma frequencies missed the measured ones by 13% in the median and were mostly too high, most of all in the magnets Fe and FeSn, at 1.7 and 2.6 times the measured."}, "notes": ["BoltzTraP2 interpolated the bands from 354 irreducible k-points. The sums over the Fermi surface are at 300 K, without spin–orbit coupling. The plasma frequency is Drude's, unscreened. All electrons are taken to have one mean free path λ, which isn't calculated. Correlations that make electrons heavier are left out."], "structure": {"origin_choice": 2, "cell": {"a": 4.152, "c": 7.915}, "sites": [["Hf", "2c", 0.25, 0.25, 0.2214], ["Rh", "2a", 0.75, 0.25, 0], ["Au", "2b", 0.75, 0.25, 0.5], ["Au", "2c", 0.25, 0.25, 0.7584]], "relaxed_in": "r²SCAN", "starting_structure": "a calculated one from the Alexandria database"}, "values": {"plasma_frequency_eV": 5.04, "rms_fermi_velocity_1e5_m_per_s": 5.98, "resistivity_times_mean_free_path_1e-16_ohm_m2": 12.2, "lowest_plasma_frequency_eV": 5.03, "highest_plasma_frequency_eV": 5.05, "resistivity_times_mean_free_path_along_best_axis_1e-16_ohm_m2": 11.1, "resistivity_times_mean_free_path_along_worst_axis_1e-16_ohm_m2": 12.9}, "ground_state": {"method": "r²SCAN", "program": "dft", "energy_above_hull_meV_per_atom": 0, "magnetic_order": "none"}, "notes_on_the_results": {"notes": ["The plasma frequency is 5.03 eV in the ab plane and 5.05 along c, with a root mean square of 5.04. On their own k-mesh, these sums have 0.46 states per eV and atom at the Fermi level.", "The resistivity times λ is 12.9 × 10⁻¹⁶ Ω m² in the ab plane and 11.1 along c, with a harmonic mean of 12.2."]}, "run_times": {"this_property": ["r²SCAN single point with band energies, 2 runs (8 atoms, 384 k-points): 11 s (bands at 65 k-points) and 14 s (bands at 147 k-points) on 4 vCPUs (AMD EPYC).", "r²SCAN single point with band energies, 3 runs (8 atoms, 384 k-points): from 9 s (bands at 354 k-points) to 17 s (bands at 320 k-points) on 16 vCPUs, summing to 42 s.", "BoltzTraP2, band interpolation and Boltzmann transport, 3 runs (8 atoms, 6 bands): from 7 s (65 irreducible k-points) to 9 s (354 irreducible k-points) on 4 vCPUs (Intel Xeon), summing to 24 s.", "Together these used 14 vCPU-minutes."]}}